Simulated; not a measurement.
{"formula": "La(SH)S", "space_group": "P2_1/m", "property": "band gap", "method": {"name": "HSE06, without phonons or spin–orbit coupling, but for the values that name the coupling", "program": "dft", "known_error": "In our tests on 150 semiconductors to which it gave 1 to 4 eV, HSE06 missed the measured gap by 0.3 eV on average, and was up to about 1 eV too narrow in ionic ones."}, "notes": ["Coordinates of k are in the reciprocal axes of the conventional cell."], "values": {"band_gap_eV": 3.4, "gap_type": "indirect, but nearly direct", "valence_top_at": "zone-boundary point k = (0, 0, 0.5)", "conduction_bottom_at": "Γ", "least_direct_gap_eV": 3.42, "least_direct_gap_at": "Γ", "band_gap_with_spin_orbit_eV": 3.4}, "structure": {"cell": {"a": 5.568, "b": 4.491, "c": 7.571, "beta": 108.72}, "sites": [["La", "2e", 0.1724, 0.25, 0.3165], ["H", "2e", 0.5123, 0.25, 0.9269], ["S", "2e", 0.7261, 0.25, 0.4329], ["S", "2e", 0.7584, 0.25, 0.9395]], "relaxed_in": "r²SCAN", "starting_structure": "a calculated one, made by putting other elements into a structure from the Materials Project or the Crystallography Open Database and relaxing it with the learned potential PET-OMat"}, "ground_state": {"method": "r²SCAN", "program": "dft", "energy_above_hull_meV_per_atom": 6, "band_gap_eV": 2.8, "magnetic_order": "none"}, "notes_on_the_results": {"notes": ["Spin–orbit coupling doesn't change the gap in r²SCAN on this structure, and so is taken not to change HSE06's."]}, "run_times": {"this_property": ["HSE06 single point with band energies (8 atoms, 60 k-points, bands at 5 k-points): 14 s on 16 vCPUs (AMD EPYC).", "r²SCAN+SOC single point with band energies (8 atoms, 60 k-points, with a search for the band edges over many further k-points): 6 s on 16 vCPUs (AMD EPYC).", "Together these used 5.3 vCPU-minutes.", "Of these, the runs added for a study of the band edges with spin–orbit coupling (methods run: r²SCAN+SOC) used 96 vCPU-seconds.", "A calculation may also rest on runs that weren't added for it."]}}